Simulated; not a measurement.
{"formula": "Cs2Pd2ThTe4", "space_group": "C2/m", "property": "relaxed structure and formation energy", "method": {"name": "r²SCAN+rVV10", "program": "our DFT code"}, "notes": ["A learned potential took the relaxation's first steps, and DFT finished it. No distortion of lower symmetry was looked for, except any that an order of spins or orbitals brings, so the crystal may be unstable against one.", "The values with spin–orbit coupling rest on a further run, with no atom moved. All the others leave it out. In our tests on ThN and ThTe, the coupling raised the formation energy by 0.01 eV per atom in our DFT code, but by 0.06 and 0.03 in VASP.", "The hull is built from a list of measured and predicted phases of these elements, in the same method. Most of those were relaxed by a learned potential and then loosely by DFT, which in a few left the potential's cell as it was.", "In our tests the cohesive energies of 22 transition metals missed by 0.4 eV per atom on average, and a compound carries its elements' errors in proportion.", "In our tests the cohesive energies of Th to Cm missed by up to 1 eV per atom.", "The states at the Fermi level are averaged over about 0.1 eV.", "A label such as Te1 counts that element's sites, in the structure's order.", "The formation energy is relative to bcc Cs, fcc Pd (ferromagnetic in r²SCAN+rVV10, unlike the real metal; the moments lower that metal by about 10 meV per Pd atom), fcc Th and trigonal Te.", "Our list of phases has no other structure of this formula, so none was compared.", "Thorium has no stable isotope, so this crystal is radioactive."], "values": {"formation_energy_eV_per_atom": -1.046, "energy_above_hull_meV_per_atom": 50, "cohesive_energy_eV_per_atom": 4.03, "band_gap_eV": 0.0, "states_at_fermi_level_per_eV_per_atom": 0.39, "unenhanced_sommerfeld_coefficient_mJ_per_K2_per_mol_of_atoms": 0.92, "density_g_per_cm3": 6.63, "volume_Å3_per_atom": 33.97, "magnetic_order": "none", "formation_energy_with_spin_orbit_eV_per_atom": -1.041, "band_gap_with_spin_orbit_eV": 0.0, "states_at_fermi_level_with_spin_orbit_per_eV_per_atom": 0.4, "dimensions_of_bonding": 3, "is_polar": false, "nearest_neighbours_Å": {"Pd–Te": 2.66, "Th–Te": 3.13, "Cs–Te": 3.74}, "neighbours": {"Cs": "7 Te (4 at 3.74, 2 at 3.92 and 1 at 3.97 Å)", "Pd": "4 Te (2 at 2.66, 1 at 2.68 and 1 at 2.84 Å) and 2 Pd at 3.09 Å [PdTe₄ tetrahedron, angles 105 to 113°]", "Th": "6 Te (4 at 3.13 and 2 at 3.14 Å) [ThTe₆ octahedron]", "Te1": "3 Pd (2 at 2.66 and 1 at 2.68 Å), 1 Th at 3.14 Å and 3 Cs (2 at 3.74 and 1 at 3.97 Å)", "Te2": "1 Pd at 2.84 Å, 2 Th at 3.13 Å and 4 Cs (2 at 3.74 and 2 at 3.92 Å)"}, "shortest_distances_of_other_pairs_Å": {"Pd–Th": 3.68}, "lowest_mixture_of_other_formulas": [{"formula": "Cs2ThTe3", "space_group": "C2/m", "share_of_atoms": 0.606, "formation_energy_eV_per_atom": -1.466, "structure_is_from": "Alexandria"}, {"formula": "Pd3Te2", "space_group": "R32", "share_of_atoms": 0.253, "formation_energy_eV_per_atom": -0.389, "structure_is_from": "OQMD"}, {"formula": "Cs2Pd3Te4", "space_group": "Fmmm", "share_of_atoms": 0.091, "formation_energy_eV_per_atom": -0.753, "structure_is_by_analogy": true}, {"formula": "ThPd4", "space_group": "Imma", "share_of_atoms": 0.051, "formation_energy_eV_per_atom": -0.806, "structure_is_from": "Alexandria"}], "energy_above_that_mixture_meV_per_atom": 50}, "structure": {"cell": {"a": 16.082, "b": 4.427, "c": 8.983, "beta": 107.02}, "sites": [["Cs", "4i", 0.1368, 0, 0.56], ["Pd", "4i", 0.3179, 0, 0.005], ["Th", "2a", 0, 0, 0], ["Te", "4i", 0.2013, 0, 0.1663], ["Te", "4i", 0.4821, 0, 0.2356]], "relaxed_in": "r²SCAN+rVV10", "before_relaxation": {"source": "a calculated one from the Alexandria database", "space_group": "C2/m", "cell": {"a": 16.309, "b": 4.48, "c": 9.081, "beta": 106.65}, "sites": [["Cs", "4i", 0.1387, 0, 0.5711], ["Pd", "4i", 0.3312, 0, 0.0173], ["Th", "2a", 0, 0, 0], ["Te", "4i", 0.2011, 0, 0.1532], ["Te", "4i", 0.4896, 0, 0.2395]]}}, "notes_on_the_results": {"notes": ["Through its 4 Te, Pd shares edges with 2 Pd and 2 Th, and corners with 2 Pd (Pd–Te–Pd 113°) and 1 Th. Through its 6 Te, Th shares edges with 4 Pd and 2 Th, and corners with 2 Pd. That count leaves out Cs.", "No lower state came from starting with parallel or opposed spins."], "on_the_method": {"known_error": "On compounds with a large volume per atom in our tests, it missed measured formation enthalpies by 0.06 eV per atom and volumes by 1.7% on average. Its competing phases and elements may have used any of our builds. Put on one zero, their energies agreed within 0.13 meV per atom in nine of ten, but about one magnetic run in fifty ended in another state."}}, "run_times": {"relaxation_and_ground_state": ["The learned potential PET-MAD, first guess at the structure, which DFT may not use (9 atoms): 9 s on 4 vCPUs (AMD EPYC).", "Our DFT code, r²SCAN+rVV10 single point, 5 runs (9 atoms): from 18 s (36 k-points, spin-polarised) to 23 s (108 k-points, light settings) on 4 vCPUs (Intel Xeon), summing to 98 s.", "Our DFT code, r²SCAN+rVV10 single point, 9 runs: from 11 s (9 atoms, 108 k-points, spin-polarised, light settings) to 32 s (18 atoms, 64 k-points, spin-polarised, light settings) on 16 vCPUs, summing to 2.9 min.", "Our DFT code, r²SCAN+rVV10 relaxation (9 atoms, 135 k-points, 7 steps): 22 s on 16 vCPUs (Intel Xeon).", "Our DFT code, r²SCAN+rVV10 single point with band energies (9 atoms, 160 k-points, bands at 214 k-points): 14 s on 16 vCPUs (Intel Xeon).", "Our DFT code, r²SCAN+rVV10 single point with density of states (9 atoms, 80 k-points, 640-point k-mesh for the density of states): 12 s on 16 vCPUs (Intel Xeon).", "Our DFT code, r²SCAN+rVV10+SOC single point with density of states (9 atoms, 80 k-points, 640-point k-mesh for the density of states): 55 s on 16 vCPUs (Intel Xeon).", "Together these used 81 vCPU-minutes."]}}